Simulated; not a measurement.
{"formula": "TlBiS2", "space_group": "R-3m", "property": "relaxed structure and ground state", "method": {"name": "revPBE", "program": "dft", "in_general": "The crystal is relaxed with density functional theory in a plane-wave PAW code, using revPBE, a GGA functional, with spin. DFT starts from a learned potential's guess (PET-MAD or PET-OMat) where that lies near the starting structure, and from the starting structure too where the guess goes far. A few collinear magnetic orders are tried wherever a moment survives, and the relaxation keeps the starting symmetry unless such an order lowers it. All this is at 0 K, for perfectly ordered crystals, without zero-point energy, spin–orbit coupling, a Hubbard U or long-range dispersion forces.", "caveats": ["Spin–orbit coupling, which is left out, may narrow or close this gap. In our tests on 266 insulators with bismuth, pooled over methods from PBE and r²SCAN to hybrids and G₀W₀, it took 0.45 eV off the gap in the median, and up to 1.7."]}, "values": {"volume_Å3_per_atom": 28.85, "density_g_per_cm3": 6.87, "formation_energy_eV_per_atom": -0.391, "band_gap_eV": 0.69, "least_direct_gap_eV": 0.69, "magnetic_order": "none"}, "structure": {"cell": {"a": 4.194, "c": 22.722}, "sites": [["Tl", "3a", 0, 0, 0], ["Bi", "3b", 0, 0, 0.5], ["S", "6c", 0, 0, 0.2356]], "relaxed_in": "revPBE", "starting_structure": "a measured one from the Crystallography Open Database", "before_relaxation": {"space_group": "R-3m", "cell": {"a": 4.104, "c": 21.872}, "sites": [["Tl", "3a", 0, 0, 0], ["Bi", "3b", 0, 0, 0.5], ["S", "6c", 0, 0, 0.2376]]}}, "measured": ["Measured at 295 K: a = 4.104 Å and c = 21.872 Å (Teske and Bensch, Acta Crystallographica E, 2006; COD 2209681). The relaxed volume is 8.5% larger. In the measured cell, the relaxed fractional coordinates put every atom within 0.05 Å of its measured place."], "notes_on_the_results": {"notes": ["Relaxed TlBiS₂: space group R-3m, 4 atoms in the primitive cell, 28.85 Å³ per atom, 6.87 g/cm³", "Neighbours: Tl has 6 S at 3.29 Å [TlS₆ octahedron, angles 79 to 101°]. Bi has 6 S at 2.88 Å [BiS₆ octahedron, angles 87 to 93°]. S has 3 Bi at 2.88 Å and 3 Tl at 3.29 Å.", "Formation energy: −0.391 eV per atom, from hcp Tl (space group P6_3/mmc), rhombohedral Bi (space group R-3m) and orthorhombic S₈ (space group Fddd).", "Magnetism: no moments survive from a start with parallel spins.", "Band gap (revPBE): 0.69 eV, direct, at Γ. Spin–orbit coupling, which is left out, may narrow or close this gap. In our tests on 266 insulators with bismuth, pooled over methods from PBE and r²SCAN to hybrids and G₀W₀, it took 0.45 eV off the gap in the median, and up to 1.7."]}, "run_times": {"this_calculation": ["revPBE single point (4 atoms, 100 k-points, spin-polarised): 3 s on 4 vCPUs (AMD EPYC).", "revPBE relaxation, 2 runs (4 atoms, 5 steps): 4 s (196 k-points) and 5 s (392 k-points) on 4 vCPUs (AMD EPYC).", "revPBE single point with band energies, 2 runs (4 atoms, 242 k-points): 3 s (bands at 3 k-points) and 5 s (bands at 150 k-points) on 4 vCPUs (AMD EPYC).", "Together these used 80 vCPU-seconds."]}}